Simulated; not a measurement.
{"formula": "Y2ScIn2", "space_group": "Immm", "property": "electric field gradients and quadrupole couplings", "method": {"name": "r²SCAN", "program": "dft", "known_error": "In our tests on 74 crystals, none a known magnet or with a U, 83 quadrupole couplings lay typically 10% from the measured ones, but small ones can be far off, and in four salts with nearly degenerate d orbitals Fe's Mössbauer splittings were mostly 1.6 to 3 times too large."}, "notes": ["The gradients are for atoms at rest. Vzz is the tensor's principal value of largest size. A coupling is the size of eQVzz/h, for the isotope's tabulated quadrupole moment Q (Stone, IAEA, INDC(NDS)-0833, 2021).", "Spin–orbit coupling is left out, which can move the gradients at and beside In. In our tests it moved some heavy elements' by next to nothing, and Bi's in Bi₂Se₃ by over half.", "The gradients are those of the magnetic state, whose order, uneven filling of the orbitals or slight distortion can give a site a gradient or an asymmetry that the structure's symmetry forbids. Where it makes a site's atoms differ, the largest is given. An NQR line leaves out the hyperfine field of that order, which would split it.", "The remaining notes are on the crystal's structure and ground state.", "r²SCAN can give a metal moments that are too large, or that the real one lacks, and can choose the wrong order."], "caution": "Some of these results are doubtful; see the notes after them.", "structure": {"cell": {"a": 4.576, "b": 6.542, "c": 9.25}, "sites": [["Y", "4i", 0, 0, 0.3021], ["Sc", "2b", 0, 0.5, 0.5], ["In", "4g", 0, 0.2768, 0]], "relaxed_in": "r²SCAN", "starting_structure": "a calculated one from the Alexandria database"}, "values": {"sites": {"Y": {"Vzz_1e21_V_per_m2": 4.3, "asymmetry": 0.44}, "Sc": {"Vzz_1e21_V_per_m2": 4.17, "asymmetry": 0.5, "isotope": "45Sc", "quadrupole_coupling_size_MHz": 22.2, "highest_NQR_line_MHz": 4.64}, "In": {"Vzz_1e21_V_per_m2": 8.42, "asymmetry": 0.99, "isotope": "115In", "quadrupole_coupling_size_MHz": 157, "highest_NQR_line_MHz": 24.0}}}, "ground_state": {"method": "r²SCAN", "program": "dft", "energy_above_hull_meV_per_atom": 57, "magnetic_order": "ferromagnetic"}, "notes_on_the_results": {"notes": ["By Löwdin's projections, In's p orbital along the axis of Vzz holds 0.77 electrons, and the two across it 1.01 each on average. These counts move charge from anions to cations, so they compare only between sites with like neighbours, and to about 0.03 electron. In our tests such counts followed large changes of a gradient, but not always those of about 10%.", "At Y and Sc, a coarser mesh of k-points may change the gradient by up to a quarter, or by 0.04 × 10²¹ V/m² where it is small.", "Where the asymmetry is near 1, Vzz's sign and axis say little."]}, "run_times": {"this_property": ["r²SCAN single point with electric field gradients, 2 runs (5 atoms, spin-polarised): 22 s (1,536 k-points) and 41 s (3,000 k-points) on 16 vCPUs (AMD EPYC).", "r²SCAN single point (5 atoms, 648 k-points, spin-polarised): 1.9 min on 4 vCPUs (Intel Xeon).", "Together these used 24 vCPU-minutes."]}}